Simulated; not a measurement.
{"formula": "Fe11InO16", "space_group": "Cmcm", "property": "Bader charges", "method": {"name": "r²SCAN+U (U = 2.5 eV on Fe), with Bader's analysis of the density", "program": "our DFT code", "known_error": "In our tests on over 100 crystals, our DFT code's and VASP's mean charges of an element differed by 0.01 e in the median, and by about 0.3 e at most, in perchlorates, where our DFT code's match a calculation with all the electrons."}, "notes": ["Sites are numbered by element in the order of the structure's list, and are given only where an element's atoms differ by 0.05 e or more.", "A Bader charge is not an oxidation state: in a salt it's usually smaller, and in an alloy it also counts how the atoms share the space.", "Our own script averages the atoms' charges, and gives any maximum of the density on a bond between two like atoms of a non-metal or metalloid to those atoms.", "The remaining notes are on the crystal's structure and ground state.", "In our tests on oxides, the gap in r²SCAN with a U missed measured ones by 0.5 eV on average, and was about as often too wide as too narrow.", "r²SCAN+U can choose the wrong magnetic order, or give one to a crystal that really has none."], "caution": "The crystal's structure or ground state is in some doubt; see the notes after the results.", "values": {"mean_charges_e": {"Fe": 1.73, "In": 1.9, "O": -1.31}, "charges_of_unlike_sites_e": {"Fe1": 1.49, "Fe2": 1.92, "Fe3": 1.81, "Fe4": 1.52, "Fe5": 1.87, "Fe6": 1.71, "Fe7": 1.81}, "mean_basin_volumes_Å3": {"Fe": 8.6, "In": 13.9, "O": 12.5}}, "structure": {"cell": {"a": 11.978, "b": 17.108, "c": 6.016}, "sites": [["Fe", "4a", 0, 0, 0], ["Fe", "4b", 0, 0.5, 0], ["Fe", "4c", 0, 0.189, 0.25], ["Fe", "8d", 0.25, 0.25, 0], ["Fe", "8g", 0.1329, 0.3725, 0.25], ["Fe", "8g", 0.1178, 0.8786, 0.25], ["Fe", "8g", 0.2495, 0.0606, 0.25], ["In", "4c", 0, 0.6884, 0.25], ["O", "8f", 0, 0.1258, 0.5058], ["O", "8f", 0, 0.3837, 0.0259], ["O", "8g", 0.1157, 0.4984, 0.25], ["O", "8g", 0.1231, 0.996, 0.25], ["O", "8g", 0.1232, 0.2576, 0.25], ["O", "8g", 0.1375, 0.7591, 0.25], ["O", "16h", 0.2542, 0.1227, 0.5102]], "relaxed_in": "r²SCAN+U (U = 2.5 eV on Fe)", "starting_structure": "a calculated one from the Materials Project"}, "ground_state": {"method": "r²SCAN+U", "program": "our DFT code", "energy_above_hull_meV_per_atom": 12, "magnetic_order": "ferrimagnetic"}, "notes_on_the_results": {"notes": ["The remaining notes are on the crystal's structure and ground state.", "The lowest calculated mixture of competing phases rests on the fitted energy of Fe, with which that metal's compounds are usually off by 0.1 eV for each of its atoms, and seldom by over 0.3. Alloys and other metal-rich compounds of Fe are left out in r²SCAN+U, and one of them might lower the mixture."]}, "run_times": {"this_property": ["Our DFT code, r²SCAN+U single point with Bader charges (56 atoms, 72 k-points, spin-polarised): 4.4 min on 16 vCPUs (Intel Xeon)."]}}